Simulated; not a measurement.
{"material": "amorphous TiO₂", "defect": "Os in place of Ti", "method": "These results are calculated by density functional theory, in the hybrid HSE06 unless a key names another functional. The film is modelled by 6 periodic cells, with no surface, which were chosen from 8 for a low energy and a wide gap. First the learned potential PET-MAD-S 1.6 quenched them from the melt at about 50 K/ps, with springs to keep hot anions from pairing. r²SCAN then aged each by keeping whichever of over 100 local disturbances lowered it, and r²SCAN+rVV10 relaxed it to zero stress. Plain r²SCAN then relaxed its atoms once more. Each site is a random Ti atom of a cell. The film only relaxes about the defect, and isn't melted or annealed with it, so an impurity that was there during growth may be bonded otherwise. Our plane-wave PAW DFT code relaxed each charge at fixed volume and spin, first in r²SCAN (500 eV) from distorted starts and from the neighbouring charges' structures, and then in HSE06 (450 eV) from the best of those, at Γ. Spin–orbit coupling and zero-point motion are left out. Charged cells have Kumagai and Oba's correction, and vertical levels that of Gake et al., both in our own code, with the film's dielectric constants from perturbation theory in r²SCAN, at Γ in one to three of its cells.", "known_error": "In our tests, mostly on vacancies, H and main-group guests in oxides and nitrides, a site's thermodynamic level in HSE06 moved by 0.05 eV in VASP at the same structures (root mean square), by 0.2 in a cell four times as large, and by 0.2 with 60% more starts, which moved a mean of six sites by 0.1. Most hardly moved, and a few by 1 eV or more. Those starts moved HSE06's vertical levels by 0.4 eV, and formation energies in both HSE06 and r²SCAN by 0.2, apart from two sites in Si₃N₄. Where we compared them, HSE06's gaps of such cells lay from about 1.5 eV under measured ones (SiO₂ and AlN) to about 1 over (Nb₂O₅), so whether a level near an edge is in a real film's gap isn't settled.", "check_against_measurements": "In HSE06, eleven vertical levels in amorphous oxides were 0.9 eV from measured absorption, photoemission and detrapping energies (root mean square), which misses our bar of 0.6, though an absorption also has the attraction that these leave out. The error in a change was 1.2 eV, against 2.1 for predicting none. HSE06's thermodynamic levels in two silicate glasses failed against redox potentials in melts: under 80% of pairs were in order, and changes were worse than predicting none. A melt compensates each charge and these cells don't, and the errors follow the defect's charge, by about 1 eV for each unit.", "definitions": "A level is the Fermi level at which two relaxed charges are equal in energy, whatever barrier lies between them. A vertical level keeps the atoms of its first charge, and has no attraction between electron and hole. Each method's edges are its own highest filled and lowest empty levels of the same cell with nothing added. They can be tail states, and they and the film's own traps can lie on the miscoordinated atoms that a fast quench leaves. U is the level at which a charge gains an electron less that at which it loses one. It is given only at sites where every carrier is on or beside the defect, and the spin on the Os changes in both steps with no bond between anions made or broken, so its mean needn't be the difference of the mean levels. A carrier counts as spread if under about half of it lies in a sphere of 15 atoms' volume. So small a cell can't hold a shallow, hydrogen-like state. A state with no unpaired electron is spin-restricted. Each method has its own state of each charge, which is the lowest that it found, except that one with a spread carrier has to be 0.7 eV lower to count, and one with a carrier trapped elsewhere 0.5 eV. Charges that weren't tried can be lower, as the film itself can trap further carriers. A bond is any contact within 0.45 Å of the covalent radii's sum that no third atom bridges at over 80°. Formation energies have the Fermi level at the method's own valence edge, and exchange atoms with hcp Os and ω-Ti. They leave out what the glass itself gained, where undoing the defect shows a gain. If the Os held all the change, its formal valence would be the charge plus 4. An atom's spin or share is that in its Voronoi cell.", "charges_tried": ["+2", "+1", "0", "−1", "−2"], "site": "6 of 6", "place_angstrom": [2.35, 6.23, 9.11], "bonds_of_the_Ti_that_was_there_in_r2scan": "O at 1.76, O at 1.87, O at 1.99, O at 1.99, O at 2.07, O at 2.21 Å", "the_host_cells_atoms_by_number_of_bonds_in_r2scan": {"O": {"2": 15, "3": 45, "4": 12}, "Ti": {"5": 8, "6": 23, "7": 5}}, "structure_before_relaxing_made_from_the_r2scan_host": {"lattice_angstrom": [[10.582, -0.169, -0.152], [-0.168, 10.951, 0.12], [-0.153, 0.122, 10.548]], "positions_angstrom": {"O1": [-0.01, 3.15, 8.22], "O2": [9.37, 5.27, 8.88], "O3": [4.66, -0.02, 1.69], "O4": [3.52, 3.83, 6.7], "O5": [1.16, 2.45, 2.52], "O6": [7.96, 3.39, 7.78], "O7": [9.93, 7.89, 6.51], "O8": [0.43, 7.26, 8.75], "O9": [1.83, 9.92, 9.15], "O10": [1.32, 9.81, 6.56], "O11": [4.61, 10.17, 10.16], "O12": [5.74, 5.97, 4.16], "O13": [5.62, 3.78, 8.56], "O14": [8.03, 3.57, 0.27], "O15": [0.67, 0.61, 4.63], "O16": [9.16, 1.46, 3.09], "O17": [7.42, 1.65, 5.21], "O18": [1.47, 5.74, 0.22], "O19": [4.72, 2.76, 0.78], "O20": [10.18, -0.33, 0.87], "O21": [1.76, 2.77, 5.14], "O22": [5.36, 8.09, 8.54], "O23": [0.26, 4.29, 3.61], "O24": [9.64, 9.71, 8.53], "O25": [5.68, 10.99, 4.35], "O26": [4.63, 3.5, 3.89], "O27": [6.1, 4.71, 1.46], "O28": [6.47, 1.17, 0.17], "O29": [2.71, 4.11, 1.88], "O30": [10.23, 8.82, 3.35], "O31": [8.55, 1.42, 9.38], "O32": [7.33, 10.29, 2.22], "O33": [3.77, 10.02, 7.43], "O34": [6.11, 7.77, 0.71], "O35": [7.59, 6.44, 2.45], "O36": [2.42, 8.8, 2.45], "O37": [0.41, 1.0, 9.59], "O38": [1.6, 11.02, 2.26], "O39": [7.51, 7.66, 5.13], "O40": [1.88, 4.78, 8.23], "O41": [8.64, 7.13, 0.03], "O42": [3.81, 5.35, 9.89], "O43": [2.73, 7.62, 7.74], "O44": [9.64, 6.5, 4.27], "O45": [8.19, 5.31, 6.35], "O46": [0.36, 5.3, 6.32], "O47": [4.0, 1.53, 8.75], "O48": [7.36, 9.68, 10.12], "O49": [9.75, 5.23, 1.09], "O50": [1.84, 1.57, 7.21], "O51": [6.51, 9.68, 6.74], "O52": [2.88, 5.04, 4.55], "O53": [3.11, 10.13, 4.9], "O54": [6.7, 5.86, 9.69], "O55": [5.56, 5.92, 6.8], "O56": [6.58, 1.99, 2.82], "O57": [8.51, 10.13, 4.84], "O58": [3.34, 1.38, 3.77], "O59": [4.65, 8.32, 5.73], "O60": [1.79, 7.45, 5.09], "O61": [7.66, 7.31, 7.89], "O62": [5.93, 3.48, 5.94], "O63": [0.57, 8.12, 0.8], "O64": [5.29, 8.68, 2.81], "O65": [2.96, 7.82, 10.3], "O66": [0.15, 3.09, 0.41], "O67": [2.66, 1.29, 0.13], "O68": [7.97, 4.11, 4.16], "O69": [9.87, 2.75, 5.64], "O70": [4.68, 1.25, 6.09], "O71": [1.31, 6.26, 2.64], "O72": [4.0, 6.35, 1.9], "Ti73": [6.78, 5.05, 8.0], "Ti74": [7.83, 5.43, 0.76], "Ti75": [2.17, 0.76, 5.47], "Ti76": [6.95, 7.91, 9.56], "Ti77": [10.16, 6.58, 10.28], "Ti78": [2.37, 7.3, 1.41], "Ti79": [5.65, 1.98, 4.56], "Ti80": [6.58, 2.72, 1.18], "Ti81": [0.74, 4.36, 1.75], "Ti82": [4.63, 4.91, 5.28], "Ti83": [11.09, 9.3, 1.92], "Ti84": [7.84, 5.87, 4.22], "Ti85": [0.95, 1.36, 0.87], "Ti86": [4.27, 4.63, 0.94], "Ti87": [-0.04, 2.32, 4.13], "Ti88": [3.79, 9.01, 8.99], "Ti89": [0.86, 6.01, 4.39], "Ti90": [5.02, 10.27, 5.98], "Ti91": [7.78, 0.33, 3.63], "Ti92": [4.69, 2.73, 7.41], "Ti93": [8.13, 3.26, 5.85], "Ti94": [9.2, 3.14, 9.23], "Ti95": [3.24, 10.59, 3.04], "Ti96": [9.7, 6.07, 7.18], "Ti97": [6.29, 7.83, 6.63], "Ti98": [2.78, 3.29, 3.62], "Ti99": [9.21, 8.47, 4.88], "Ti100": [4.68, 1.02, -0.04], "Ti101": [1.21, 3.59, 6.98], "Ti102": [0.48, 9.05, 8.02], "Ti103": [9.09, -0.21, 9.76], "Ti104": [2.06, 0.79, 8.9], "Ti105": [2.75, 8.54, 6.1], "Ti106": [5.65, 6.99, 2.47], "Ti107": [5.99, 9.63, 1.24], "Os108": [2.35, 6.23, 9.11]}}, "gap_in_hse06_ev": 4.19, "gap_in_r2scan_ev": 2.93, "levels": [{"charges": "+2/+1", "above_valence_edge_in_hse06_ev": 1.93, "below_conduction_edge_in_hse06_ev": 2.26, "above_valence_edge_in_r2scan_ev": 1.28}, {"charges": "+1/0", "above_valence_edge_in_hse06_ev": 2.65, "below_conduction_edge_in_hse06_ev": 1.54, "above_valence_edge_in_r2scan_ev": 1.98}, {"charges": "0/−1", "above_valence_edge_in_hse06_ev": 3.29, "below_conduction_edge_in_hse06_ev": 0.9, "above_valence_edge_in_r2scan_ev": 2.48}, {"charges": "−1/−2", "above_valence_edge_in_hse06_ev": 3.25, "below_conduction_edge_in_hse06_ev": 0.94, "above_valence_edge_in_r2scan_ev": 2.47}, {"charges": "0/−2", "above_valence_edge_in_hse06_ev": 3.27, "below_conduction_edge_in_hse06_ev": 0.92, "above_valence_edge_in_r2scan_ev": 2.48}], "vertical_levels": [{"from_charge": "+2", "to_charge": "+1", "above_valence_edge_in_hse06_ev": 3.07, "below_conduction_edge_in_hse06_ev": 1.12}, {"from_charge": "+1", "to_charge": "+2", "above_valence_edge_in_hse06_ev": 0.82, "below_conduction_edge_in_hse06_ev": 3.36}, {"from_charge": "+1", "to_charge": "0", "above_valence_edge_in_hse06_ev": 3.36, "below_conduction_edge_in_hse06_ev": 0.83}, {"from_charge": "0", "to_charge": "+1", "above_valence_edge_in_hse06_ev": 1.85, "below_conduction_edge_in_hse06_ev": 2.34}, {"from_charge": "0", "to_charge": "−1", "above_valence_edge_in_hse06_ev": 3.88, "below_conduction_edge_in_hse06_ev": 0.3}, {"from_charge": "−1", "to_charge": "0", "above_valence_edge_in_hse06_ev": 2.6, "below_conduction_edge_in_hse06_ev": 1.58}, {"from_charge": "−1", "to_charge": "−2", "above_valence_edge_in_hse06_ev": 4.18, "below_conduction_edge_in_hse06_ev": 0.0}, {"from_charge": "−2", "to_charge": "−1", "above_valence_edge_in_hse06_ev": 2.55, "below_conduction_edge_in_hse06_ev": 1.64}], "u_by_charge_in_hse06_ev": {"+1": 0.72, "0": 0.64, "−1": -0.04}, "states_in_hse06": [{"charge": "+2", "unpaired_electrons": 0, "carriers": "on or beside the defect", "lowest_of_the_charges_tried_at_fermi_levels": "below 1.93 eV", "formation_energy_in_r2scan_ev": 4.51, "correction_included_in_hse06_ev": 0.36, "bonds_of_the_added_Os": "O at 1.67, O at 1.87, O at 1.96, O at 1.98, O at 1.98, O at 1.98 Å", "other_minima": [{"uncorrected_energy_over_this_in_hse06_ev": 0.08, "unpaired_electrons": 2}], "unpaired_electrons_tried_in_either_method": [0, 2], "starts": {"HSE06": 2, "r²SCAN": 10}, "largest_force_ev_per_angstrom": 0.028, "relaxed_positions_of_atoms_that_moved_over_0.15_angstrom": {"O1": [0.11, 3.24, 8.32], "O2": [9.54, 5.41, 8.85], "O4": [3.1, 3.58, 7.08], "O8": [0.57, 7.47, 8.82], "O13": [5.47, 3.66, 8.63], "O40": [1.78, 5.12, 8.27], "O43": [2.89, 7.63, 7.76], "O50": [1.67, 1.39, 7.2], "O52": [2.96, 4.95, 4.7], "O54": [6.78, 5.82, 9.56], "O61": [7.77, 7.44, 7.85], "O62": [5.77, 3.53, 6.06], "Ti73": [6.57, 4.87, 7.98], "Ti78": [2.32, 7.27, 1.62], "Ti82": [4.73, 4.98, 5.2], "Ti89": [0.78, 5.98, 4.53], "Ti92": [4.5, 2.64, 7.45], "Ti96": [9.54, 6.15, 7.18], "Ti101": [1.1, 3.5, 6.91], "Os108": [2.22, 6.44, 9.19]}}, {"charge": "+1", "unpaired_electrons": 3, "carriers": "on or beside the defect", "lowest_of_the_charges_tried_at_fermi_levels": "above 1.93 eV and below 2.65 eV", "formation_energy_in_r2scan_ev": 5.79, "correction_included_in_hse06_ev": 0.15, "bonds_of_the_added_Os": "O at 1.84, O at 1.90, O at 1.95, O at 1.97, O at 1.97, O at 2.05 Å", "atoms_with_most_spin": [{"atom": "Os108", "spin": 1.87}, {"atom": "O40", "spin": 0.32, "from_the_added_atom_angstrom": 1.8, "bonds": "Ti at 1.84, Os at 1.84 Å"}, {"atom": "O43", "spin": 0.15, "from_the_added_atom_angstrom": 1.9, "bonds": "Ti at 1.92, Os at 1.95, Ti at 2.19 Å"}, {"atom": "O42", "spin": 0.14, "from_the_added_atom_angstrom": 1.9, "bonds": "Ti at 1.76, Os at 1.90 Å"}], "other_minima": [{"uncorrected_energy_over_this_in_hse06_ev": 0.27, "unpaired_electrons": 1}], "unpaired_electrons_tried_in_either_method": [1, 3], "starts": {"HSE06": 2, "r²SCAN": 10}, "largest_force_ev_per_angstrom": 0.023, "relaxed_positions_of_atoms_that_moved_over_0.15_angstrom": {"O43": [2.86, 7.55, 7.7]}}, {"charge": "0", "unpaired_electrons": 2, "carriers": "on or beside the defect", "lowest_of_the_charges_tried_at_fermi_levels": "above 2.65 eV and below 3.27 eV", "formation_energy_in_r2scan_ev": 7.77, "bonds_of_the_added_Os": "O at 1.85, O at 1.97, O at 1.98, O at 2.01, O at 2.03, O at 2.06 Å", "atoms_with_most_spin": [{"atom": "Os108", "spin": 1.31}, {"atom": "O40", "spin": 0.23, "from_the_added_atom_angstrom": 1.9, "bonds": "Ti at 1.80, Os at 1.85 Å"}, {"atom": "O65", "spin": 0.11, "from_the_added_atom_angstrom": 2.0, "bonds": "Ti at 1.95, Os at 1.97, Ti at 2.01 Å"}], "other_minima": [{"uncorrected_energy_over_this_in_hse06_ev": 0.55, "unpaired_electrons": 0}, {"uncorrected_energy_over_this_in_hse06_ev": 0.95, "unpaired_electrons": 4, "carriers": "some trapped elsewhere in the film"}], "unpaired_electrons_tried_in_either_method": [0, 2, 4], "starts": {"HSE06": 3, "r²SCAN": 10}, "largest_force_ev_per_angstrom": 0.021, "relaxed_positions_of_atoms_that_moved_over_0.15_angstrom": {"O24": [9.64, 9.82, 8.43], "Ti73": [6.67, 4.95, 7.99], "Os108": [2.2, 6.34, 9.13]}}, {"charge": "−1", "unpaired_electrons": 1, "carriers": "on or beside the defect", "formation_energy_in_r2scan_ev": 10.25, "correction_included_in_hse06_ev": -0.07, "bonds_of_the_added_Os": "O at 1.90, O at 1.99, O at 2.00, O at 2.04, O at 2.04, O at 2.12 Å", "atoms_with_most_spin": [{"atom": "Os108", "spin": 0.74}], "other_minima": [{"uncorrected_energy_over_this_in_hse06_ev": 0.49, "unpaired_electrons": 3, "carriers": "some trapped elsewhere in the film"}], "unpaired_electrons_tried_in_either_method": [1, 3, 5], "starts": {"HSE06": 4, "r²SCAN": 12}, "largest_force_ev_per_angstrom": 0.032, "relaxed_positions_of_atoms_that_moved_over_0.15_angstrom": {"O2": [9.54, 5.27, 8.84], "O8": [0.38, 7.41, 8.64], "O18": [1.49, 5.63, 0.34], "O24": [9.61, 9.88, 8.38], "O61": [7.73, 7.44, 7.86], "Ti73": [6.67, 4.94, 7.98], "Ti77": [10.28, 6.49, 10.23], "Ti102": [0.41, 9.17, 7.92], "Os108": [2.14, 6.36, 9.17]}}, {"charge": "−2", "unpaired_electrons": 0, "carriers": "on or beside the defect", "lowest_of_the_charges_tried_at_fermi_levels": "above 3.27 eV", "formation_energy_in_r2scan_ev": 12.72, "correction_included_in_hse06_ev": -0.1, "bonds_of_the_added_Os": "O at 1.96, O at 2.01, O at 2.02, O at 2.06, O at 2.07, O at 2.11 Å", "other_minima": [{"uncorrected_energy_over_this_in_hse06_ev": 0.54, "unpaired_electrons": 2, "carriers": "some trapped elsewhere in the film"}], "unpaired_electrons_tried_in_either_method": [0, 2, 4], "starts": {"HSE06": 2, "r²SCAN": 11}, "largest_force_ev_per_angstrom": 0.037, "relaxed_positions_of_atoms_that_moved_over_0.15_angstrom": {"O2": [9.56, 5.25, 8.84], "O8": [0.4, 7.43, 8.67], "O18": [1.46, 5.54, 0.42], "O24": [9.63, 9.9, 8.37], "O40": [1.78, 4.86, 8.35], "O54": [6.79, 5.81, 9.58], "O61": [7.76, 7.46, 7.86], "O65": [3.01, 8.1, 10.32], "Ti73": [6.66, 4.93, 7.99], "Ti76": [7.1, 7.91, 9.54], "Ti77": [10.32, 6.44, 10.22], "Ti78": [2.32, 7.19, 1.23], "Ti101": [1.36, 3.77, 7.13], "Ti102": [0.45, 9.18, 7.94], "Os108": [2.17, 6.5, 9.34]}}]}